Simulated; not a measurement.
{"series": "CH3CNCH* → CH2CNCH* + H*, on the clean faces of conductors", "what_changes": "the face", "about": "These values are gathered from the members' own records, and the series may have further members that aren't given here. A pair of members is compared in the methods that have both. The methods disagree on it if two put it in opposite orders, each by more than any stated margin, and it's otherwise too close to tell if one is within that margin. Signs are counted likewise. A percentage is null where the mean size is within the margin. Agreement between methods doesn't show that they're right.", "quantities": [{"quantity": "the reaction's energy, in eV", "methods_and_checks": ["Plane-wave PAW DFT. rev-vdW-DF2 made the structures and vibrations, from starts that learned potentials proposed, and r²SCAN+rVV10, optB88-vdW and RPBE are single points on those structures. optB88-vdW is close kin to rev-vdW-DF2, so their agreement shows little, and RPBE has no dispersion, so it binds large fragments too weakly. A star marks what is adsorbed. Each fragment is alone in its cell on a clean face, where a film that grows is crowded and rough. Energies are electronic, with no zero-point energy unless they say so. Against 9 binding energies of H, O and small molecules on Ru, Rh and Ir, derived from measurements, the mean absolute error was 0.33 eV (29% of the mean size) in rev-vdW-DF2, 0.49 (43%) in r²SCAN+rVV10, 0.33 (29%) in optB88-vdW and 0.29 (25%) in RPBE. In rev-vdW-DF2, all of them were too strong. RPBE's error is mostly that of NH₃ and two alkanes, which it binds too weakly or not at all. In rev-vdW-DF2, 7 differences between them of over 0.2 eV (0.61 on average) were 25% off, and 100% had the right sign. So rev-vdW-DF2 missed our pass mark (0.2 eV and 25%, with differences under 50% off and 85% right in sign). Trends between faces are barely tested. No measured case had a halogen, a precursor or a large ligand, or was on Mo or a compound."], "members": [{"member": "CoSi₂(110)", "rev-vdW-DF2": 0.28, "r²SCAN+rVV10": 0.24, "optB88-vdW": 0.33, "RPBE": 0.56}, {"member": "Ir(111)", "rev-vdW-DF2": -0.06, "r²SCAN+rVV10": -0.12, "optB88-vdW": 0.0, "RPBE": 0.11}, {"member": "IrAl(110)", "rev-vdW-DF2": 0.21, "r²SCAN+rVV10": 0.17, "optB88-vdW": 0.32, "RPBE": 0.44}], "agreement": {"margin": 0.05, "all methods but RPBE": {"on_each_member's_sign": {"agree": 2, "disagree": 0, "too_close_to_tell": 1}, "on_each_pair's_order": {"agree": 2, "disagree": 0, "too_close_to_tell": 1}}, "all methods": {"on_each_member's_sign": {"agree": 2, "disagree": 1}, "on_each_pair's_order": {"agree": 2, "disagree": 0, "too_close_to_tell": 1}}, "r²SCAN+rVV10 against rev-vdW-DF2": {"on_each_member's_sign": {"agree": 3, "disagree": 0}, "on_each_pair's_order": {"agree": 3, "disagree": 0}, "mean_difference": -0.0467, "mean_absolute_difference_as_percent_of_the_mean_size": 25.5, "mean_absolute_difference_in_changes_between_members_as_percent_of_their_mean_size": 5.9}, "optB88-vdW against rev-vdW-DF2": {"on_each_member's_sign": {"agree": 2, "disagree": 0, "too_close_to_tell": 1}, "on_each_pair's_order": {"agree": 2, "disagree": 0, "too_close_to_tell": 1}, "mean_difference": 0.0733, "mean_absolute_difference_as_percent_of_the_mean_size": 40.0, "mean_absolute_difference_in_changes_between_members_as_percent_of_their_mean_size": 17.6}, "RPBE against rev-vdW-DF2": {"on_each_member's_sign": {"agree": 2, "disagree": 1}, "on_each_pair's_order": {"agree": 3, "disagree": 0}, "mean_difference": 0.227, "mean_absolute_difference_as_percent_of_the_mean_size": 123.6, "mean_absolute_difference_in_changes_between_members_as_percent_of_their_mean_size": 32.4}}}, {"quantity": "the barrier, as the rise from the reactants to the highest of them, the top and the products, in eV", "methods_and_checks": ["Plane-wave PAW DFT. rev-vdW-DF2 made the structures and vibrations, from starts that learned potentials proposed, and r²SCAN+rVV10, optB88-vdW and RPBE are single points on those structures. optB88-vdW is close kin to rev-vdW-DF2, so their agreement shows little, and RPBE has no dispersion, so it binds large fragments too weakly. A star marks what is adsorbed. Each fragment is alone in its cell on a clean face, where a film that grows is crowded and rough. Energies are electronic, with no zero-point energy unless they say so. Against 15 barriers of small molecules on Ru, Rh, Ir and NiAl, derived from measurements (three are those of functionals that match molecular beams, one of them RPBE), the mean absolute error was 0.41 eV (46% of the mean size) in rev-vdW-DF2, 0.50 (55%) in r²SCAN+rVV10, 0.35 (39%) in optB88-vdW and 0.16 (18%) in RPBE. On average rev-vdW-DF2 put the 7 from the gas 0.56 eV (77%) too low, the 5 splittings on the surface 0.29 eV (31%) too low and the 3 recombinations 0.28 eV (22%) too high. In rev-vdW-DF2, 29 differences between them of over 0.2 eV (0.87 on average) were 58% off, and 86% had the right sign. So rev-vdW-DF2 missed our pass mark (0.2 eV and 25%, with differences under 50% off and 85% right in sign). RPBE met it. Trends between faces are barely tested. No measured case had a halogen, a precursor or a large ligand, or was on Mo or a silicide."], "members": [{"member": "CoSi₂(110)", "rev-vdW-DF2": 0.63, "r²SCAN+rVV10": 0.66, "optB88-vdW": 0.74, "RPBE": 0.92}, {"member": "Ir(111)", "rev-vdW-DF2": 0.57, "r²SCAN+rVV10": 0.54, "optB88-vdW": 0.68, "RPBE": 0.73}, {"member": "IrAl(110)", "rev-vdW-DF2": 1.09, "r²SCAN+rVV10": 1.06, "optB88-vdW": 1.22, "RPBE": 1.3}], "agreement": {"margin": 0.05, "all methods but RPBE": {"on_each_member's_sign": {"agree": 3, "disagree": 0}, "on_each_pair's_order": {"agree": 3, "disagree": 0}}, "all methods": {"on_each_member's_sign": {"agree": 3, "disagree": 0}, "on_each_pair's_order": {"agree": 3, "disagree": 0}}, "r²SCAN+rVV10 against rev-vdW-DF2": {"on_each_member's_sign": {"agree": 3, "disagree": 0}, "on_each_pair's_order": {"agree": 3, "disagree": 0}, "mean_difference": -0.01, "mean_absolute_difference_as_percent_of_the_mean_size": 3.9, "mean_absolute_difference_in_changes_between_members_as_percent_of_their_mean_size": 11.5}, "optB88-vdW against rev-vdW-DF2": {"on_each_member's_sign": {"agree": 3, "disagree": 0}, "on_each_pair's_order": {"agree": 3, "disagree": 0}, "mean_difference": 0.117, "mean_absolute_difference_as_percent_of_the_mean_size": 15.3, "mean_absolute_difference_in_changes_between_members_as_percent_of_their_mean_size": 3.8}, "RPBE against rev-vdW-DF2": {"on_each_member's_sign": {"agree": 3, "disagree": 0}, "on_each_pair's_order": {"agree": 3, "disagree": 0}, "mean_difference": 0.22, "mean_absolute_difference_as_percent_of_the_mean_size": 28.8, "mean_absolute_difference_in_changes_between_members_as_percent_of_their_mean_size": 25.0}}}]}